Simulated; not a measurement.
{"formula": "Sc3IrO7", "space_group": "C222_1", "property": "electric field gradients and quadrupole couplings", "method": {"name": "r²SCAN", "program": "dft", "known_error": "These runs use the DFT code's usual PAW data, as the ground state did."}, "notes": ["The gradients are for atoms at rest. Vzz is the tensor's principal value of largest size. A coupling is the size of eQVzz/h, for the isotope's tabulated quadrupole moment Q (Stone, IAEA, INDC(NDS)-0833, 2021). A site's number counts its element's sites in the structure's order.", "Spin–orbit coupling is left out, which can move the gradients at and beside Ir. In our tests it moved some heavy elements' by next to nothing, and Bi's in Bi₂Se₃ by over half.", "The gradients are those of the magnetic state, whose order, uneven filling of the orbitals or slight distortion can give a site a gradient or an asymmetry that the structure's symmetry forbids. Where it makes a site's atoms differ, the largest is given. An NQR line leaves out the hyperfine field of that order, which would split it.", "The gradient at Ir depends on how its open d shell is filled, which spin–orbit coupling, left out here, can change. In our tests on four salts of Fe with nearly degenerate d orbitals, the splittings were mostly 1.6 to 3 times too large.", "The remaining notes are on the crystal's structure and ground state.", "The ground state's band edges weren't searched for again with spin–orbit coupling, so its gap with that may be too wide. The ground state's two gaps alone don't show whether spin–orbit coupling has inverted the bands.", "The magnetic orders were compared without spin–orbit coupling, which is strong on Ir, and can change which is lowest.", "r²SCAN can choose the wrong magnetic order, or give one to a crystal that really has none."], "caution": "Some of these results are doubtful; see the notes after them.", "values": {"sites": {"Sc1": {"Vzz_1e21_V_per_m2": 4.93, "asymmetry": 0.55, "isotope": "45Sc", "quadrupole_coupling_size_MHz": 26.2, "highest_NQR_line_MHz": 5.44}, "Sc2": {"Vzz_1e21_V_per_m2": 2.67, "asymmetry": 0.87, "isotope": "45Sc", "quadrupole_coupling_size_MHz": 14.2, "highest_NQR_line_MHz": 2.8}, "Ir": {"Vzz_1e21_V_per_m2": 25.0, "asymmetry": 0.53, "Vzz_axis": "along a", "isotope": "191Ir", "quadrupole_coupling_size_MHz": 494, "highest_NQR_line_MHz": 258}, "O1": {"Vzz_1e21_V_per_m2": -0.41, "asymmetry": 0.83, "isotope": "17O", "quadrupole_coupling_size_MHz": 0.254, "highest_NQR_line_MHz": 0.069}, "O2": {"Vzz_1e21_V_per_m2": 7.3, "asymmetry": 0.38, "isotope": "17O", "quadrupole_coupling_size_MHz": 4.52, "highest_NQR_line_MHz": 1.32}, "O3": {"Vzz_1e21_V_per_m2": -1.88, "asymmetry": 0.93, "isotope": "17O", "quadrupole_coupling_size_MHz": 1.16, "highest_NQR_line_MHz": 0.311}, "O4": {"Vzz_1e21_V_per_m2": 7.0, "asymmetry": 0.32, "isotope": "17O", "quadrupole_coupling_size_MHz": 4.34, "highest_NQR_line_MHz": 1.27}, "O5": {"Vzz_1e21_V_per_m2": 6.38, "asymmetry": 0.28, "isotope": "17O", "quadrupole_coupling_size_MHz": 3.95, "highest_NQR_line_MHz": 1.17}}}, "structure": {"cell": {"a": 7.155, "b": 9.945, "c": 6.954}, "sites": [["Sc", "4a", 0.034, 0, 0], ["Sc", "8c", 0.2325, 0.2648, 0.7546], ["Ir", "4a", 0.5014, 0, 0], ["O", "4b", 0, 0.1316, 0.25], ["O", "4b", 0, 0.5849, 0.25], ["O", "4b", 0, 0.8605, 0.25], ["O", "8c", 0.1943, 0.3695, 0.0352], ["O", "8c", 0.2104, 0.3756, 0.4725]], "relaxed_in": "r²SCAN", "starting_structure": "a calculated one from the Alexandria database"}, "ground_state": {"method": "r²SCAN", "program": "dft", "energy_above_hull_meV_per_atom": 62, "magnetic_order": "antiferromagnetic"}, "notes_on_the_results": {"notes": ["By Löwdin's projections in the DFT code, Ir's d orbitals hold 6.71 electrons, and dxy + dx²−y² − (dxz + dyz)/2 − dz² is +0.48, with z along the axis of Vzz. These counts move charge from anions to cations, so they compare only between sites with like neighbours, and to about 0.03 electron. A positive imbalance makes Vzz more positive, but uneven p orbitals, which aren't counted, often outweigh it.", "The gradient at Ir is less sure than the known error says.", "Where the asymmetry is near 1, Vzz's sign and axis say little.", "The remaining notes are on the crystal's structure and ground state.", "Without a U, the gap in r²SCAN of a compound with moments on an open d shell can be several times too narrow.", "By the formula's charges, its Ir has four 5d electrons, and in an octahedron spin–orbit coupling usually leaves such an ion with no moment (J = 0). So the real crystal may well have no moments on Ir, and no order of them. In our tests K₂OsBr₆ and Ba₂YIrO₆ kept their moments even with the coupling, though both are really non-magnetic (Warzanowski et al., doi:10.1103/PhysRevB.108.125120, 2023; and Hammerath et al., arXiv:1707.06027, 2017)."]}, "run_times": {"this_property": ["r²SCAN single point with electric field gradients (44 atoms, 90 k-points, spin-polarised): 7.2 min on 4 vCPUs (Intel Xeon).", "r²SCAN single point (44 atoms, 90 k-points, spin-polarised): 1.9 min on 16 vCPUs (AMD EPYC).", "Together these used 59 vCPU-minutes."]}}